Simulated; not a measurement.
{"formula": "Ni3Mn2Ti(PO4)6", "space_group": "P1", "property": "refractive index and optical absorption", "method": {"name": "r²SCAN+U by independent particles, moved to HSE06's gap, without excitons, local fields, phonons or spin–orbit coupling", "program": "dft", "known_error": "We have no test on magnets, and in our tests on 54 other crystals with direct gaps over 1.2 eV, it missed the refractive index measured below the gap by 3% on average."}, "notes": ["HSE06 can hold up moments and open a false gap in a compound that is really a metal, as many with one d electron or a mixed valence are.", "The onsets share the error of HSE06's gap. In our tests on 44 magnetic insulators of 3d metals, HSE06 missed the measured gap, mostly an edge of absorption, by 0.7 eV on average, and was usually too wide.", "The remaining notes are on the crystal's structure and ground state.", "In our tests on oxides, the gap in r²SCAN with a U missed measured ones by 0.5 eV on average, and was about as often too wide as too narrow.", "r²SCAN+U can choose the wrong magnetic order, or give one to a crystal that really has none.", "With a U, an order of the d orbitals can distort a crystal far more than it really does."], "caution": "Some of these results are doubtful; see the notes after them.", "structure": {"cell": {"a": 8.159, "b": 8.161, "c": 8.5, "alpha": 117.2, "beta": 93.68, "gamma": 116.77}, "sites": [["Ni", "1a", 0, 0, 0], ["Ni", "1a", 0.2202, 0.572, 0.8098], ["Ni", "1a", 0.7233, 0.579, 0.311], ["Mn", "1a", 0.36, 0.2917, 0.6643], ["Mn", "1a", 0.8615, 0.2931, 0.1561], ["Ti", "1a", 0.5038, 0.9959, 0.4972], ["P", "1a", 0.112, 0.8038, 0.612], ["P", "1a", 0.3062, 0.4942, 0.1263], ["P", "1a", 0.4255, 0.076, 0.1828], ["P", "1a", 0.6133, 0.7727, 0.7024], ["P", "1a", 0.817, 0.4901, 0.9027], ["P", "1a", 0.9093, 0.0825, 0.4043], ["O", "1a", 0.0184, 0.9208, 0.7361], ["O", "1a", 0.0918, 0.3251, 0.0869], ["O", "1a", 0.1048, 0.2456, 0.5742], ["O", "1a", 0.1986, 0.7265, 0.6979], ["O", "1a", 0.2737, 0.0931, 0.0857], ["O", "1a", 0.2793, 0.9976, 0.6031], ["O", "1a", 0.331, 0.4612, 0.9401], ["O", "1a", 0.3475, 0.7233, 0.2684], ["O", "1a", 0.3985, 0.8614, 0.0455], ["O", "1a", 0.4029, 0.1074, 0.3726], ["O", "1a", 0.4438, 0.4648, 0.226], ["O", "1a", 0.4453, 0.5762, 0.6963], ["O", "1a", 0.5365, 0.8649, 0.6159], ["O", "1a", 0.6111, 0.317, 0.73], ["O", "1a", 0.6371, 0.2624, 0.2355], ["O", "1a", 0.7139, 0.6714, 0.5776], ["O", "1a", 0.7443, 0.1104, 0.4694], ["O", "1a", 0.7467, 0.9603, 0.9011], ["O", "1a", 0.7784, 0.4295, 0.0535], ["O", "1a", 0.8543, 0.8536, 0.3256], ["O", "1a", 0.857, 0.7118, 0.9672], ["O", "1a", 0.9345, 0.149, 0.259], ["O", "1a", 0.9656, 0.4429, 0.8378], ["O", "1a", 0.9762, 0.6232, 0.4103]], "relaxed_in": "r²SCAN+U (U = 2.4 eV on Ni, 1.7 eV on Mn and 1.4 eV on Ti)", "starting_structure": "a calculated one from the Materials Project"}, "values": {"refractive_index_at_long_wavelengths": 2.15, "electronic_permittivity": 4.61, "refractive_index_at_589_nm": 2.04, "refractive_index_at_589_nm_by_polarisation": {"at 44° from b": 1.6, "at 31° from a": 2.13, "at 34° from c": 2.33}, "birefringence_at_long_wavelengths": 0.398, "birefringence_at_589_nm": 0.739, "abbe_number": null, "onset_of_direct_absorption_at_1_per_μm_eV": 1.34, "onset_above_band_gap_eV": 0.0, "onset_of_direct_absorption_at_10_per_μm_eV": 1.81, "direct_absorption_at_589_nm_per_μm": 16, "efficiency_of_an_ideal_solar_cell_0.5_μm_thick_by_direct_absorption_percent": 33.6}, "ground_state": {"method": "r²SCAN+U", "program": "dft", "energy_above_hull_meV_per_atom": 121, "magnetic_order": "antiferromagnetic"}, "notes_on_the_results": {"notes": ["Every transition is moved up by 0.85 eV, which makes the least direct gap 1.34 eV, as in HSE06. That is also its band gap.", "The transition across r²SCAN+U's least direct gap is weak: its Kane energy 2|p|²/m is 0.02 eV, as a mean over polarisations. No transition at that point up to 3.0 eV higher has a mean Kane energy of 1 eV.", "Some polarisation reaches 1 per μm at 1.34 eV, and at 1.59 eV all of them do, a spread of 0.25 eV. The first polarisation lies at 46° from b and the last along c, 77° apart.", "Up to 8 eV, the mean ε₂, smoothed by 0.1 eV, has peaks of 3.5 at 1.9 eV and 1.7 at 5.7 eV.", "Light of 589 nm lies above the direct gap, so the index there is the real part of a complex one, which we haven't tested and which can change fast with the wavelength. The mean index doesn't rise from 656 nm to 486, where it is 2.46 and 1.75, so it has no Abbe number.", "Sunlight (AM1.5G) offers 34.9 mA/cm² above the band gap of 1.34 eV, of which a film 500 nm thick on a mirror, with no reflection at its front, absorbs 34.9. With only the radiative loss of a perfect absorber with that gap, a film's efficiency would be 33.6%. That is as uncertain as the absorption near the edge.", "The shift exceeds the gap that it corrects, so the strength of the absorption near the edge is uncertain. Where that absorption is strong, the index is uncertain too, even at long wavelengths. In a magnet one shift for all transitions is crude, and those within an ion's own shell, which colour many such crystals, are missing.", "The remaining notes are on the crystal's structure and ground state.", "The crystal's relaxation began in space group R3 with 36 atoms in the primitive cell, and didn't keep that symmetry."]}, "run_times": {"this_property": ["HSE06 single point with band energies (72 atoms, 4 k-points, bands at 5 k-points, spin-polarised): 2.2 min on 32 vCPUs (AMD EPYC).", "r²SCAN+U single point with independent-particle optics (72 atoms, 72 k-points, 36-point k-mesh for the optics, 522 bands, k·p interpolation between the k-points, spin-polarised): 13 min on 16 vCPUs (Intel Xeon).", "r²SCAN+U single point with independent-particle optics (72 atoms, 72 k-points, 1 k-point for the optics, 140 empty bands, spin-polarised): 56 min on 16 vCPUs (AMD EPYC).", "Together these used 20 vCPU-hours."]}}